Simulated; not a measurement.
{"formula": "VMoTe4", "space_group": "Cm", "property": "one free layer's structure and bands, and the energy to peel it off the crystal", "method": {"name": "r²SCAN+rVV10", "program": "dft", "known_error": "Layers with moments or a Hubbard U are all but untested against measurement, and in our tests of r²SCAN+rVV10 on others its exfoliation energies lay within the wide scatter of measurements for three crystals and 35% under the one measurement for a fourth, and of gapless layers only graphene has been compared, whose work function it put 0.3 eV too low."}, "notes": ["Energies are for each Å² that the layer has in the crystal.", "The layer is polar, so its work functions are for its lower face and then its upper one, by the heights in its structure.", "The layer's values leave out spin–orbit coupling.", "The free layer keeps the order of spins that it has within the crystal, and no other was tried.", "r²SCAN can give a metal moments that the real one lacks, so the layer's may be false, and so may the bands that it has with them.", "The shortest contact between the crystal's layers is Te–Te.", "The layer was relaxed with about 14 Å of vacuum between its images, keeping its symmetry, and wasn't tested for distortions or unstable vibrations. Its cell is converged to about 0.3% by its stress, with any steps made between relaxations in fixed cells.", "The space group and the ground state are the bulk crystal's, as are the sizes of the errors in the later notes, though their warnings about the method hold for the layer too.", "The remaining notes are on the crystal's structure and ground state.", "r²SCAN+rVV10 can give a metal moments that are too large, or that the real one lacks, and can choose the wrong order."], "caution": "The crystal's structure or ground state is in some doubt; see the notes after the results.", "structure": {"free_layer": {"layer_group_in_its_standard_setting": "pm11", "cell": {"a": 3.37, "b": 12.71, "gamma": 90.0}, "columns": ["element", "x", "y", "height_Å", "moment_within_its_sphere_μB"], "atoms": [["V", 0.0, 0.026, 0.079, 0.95], ["V", 0.0, 0.526, 0.079, -0.95], ["Mo", 0.5, 0.3428, -0.063, 0.27], ["Mo", 0.5, 0.8428, -0.063, -0.27], ["Te", 0.0, 0.3963, -2.04, 0.0], ["Te", 0.0, 0.8963, -2.04, 0.0], ["Te", 0.5, 0.1472, -1.456, -0.04], ["Te", 0.5, 0.6472, -1.456, 0.04], ["Te", 0.0, 0.2198, 1.53, -0.03], ["Te", 0.0, 0.7198, 1.53, 0.03], ["Te", 0.5, 0.4745, 2.04, 0.06], ["Te", 0.5, 0.9745, 2.04, -0.06]], "relaxed_in": "r²SCAN+rVV10"}, "bulk_crystal": {"cell": {"a": 14.279, "b": 3.498, "c": 6.411, "beta": 110.91}, "sites": [["V", "2a", 0, 0, 0], ["Mo", "2a", 0.4864, 0, 0.6254], ["Te", "2a", 0.0963, 0, 0.465], ["Te", "2a", 0.3925, 0, 0.1564], ["Te", "2a", 0.6424, 0, 0.0126], ["Te", "2a", 0.8423, 0, 0.6199]], "relaxed_in": "r²SCAN+rVV10", "starting_structure": "a calculated one from the Alexandria database"}}, "values": {"exfoliation_energy_meV_per_Å2": 26.5, "exfoliation_energy_meV_per_atom": 99, "layer_band_gap_eV": 0.0, "layer_states_at_fermi_level_per_eV_per_atom": 0.36, "layer_work_function_eV": [4.99, 5.06], "layer_step_in_vacuum_level_eV": 0.06, "layer_magnetic_order": "antiferromagnetic", "layer_thickness_between_outermost_nuclei_Å": 4.08, "layer_strain_when_freed_percent": {"least": -3.7, "greatest": -0.9}, "layer_spacing_in_the_crystal_Å": 6.67, "shortest_contact_between_layers_Å": 3.73}, "ground_state": {"method": "r²SCAN+rVV10", "program": "dft", "energy_above_hull_meV_per_atom": 93, "magnetic_order": "antiferromagnetic"}, "notes_on_the_results": {"notes": ["The cell given is the layer's magnetic one, with 2 times the area of its chemical cell.", "The remaining notes are on the crystal's structure and ground state.", "Another structure of this formula, one from OQMD in space group P-6m2, lies 23 meV per atom below the crystal."]}, "run_times": {"this_property": ["r²SCAN+rVV10 single point, 12 runs (12 atoms, spin-polarised): from 25 s (80 k-points, cell with vacuum) to 2.7 min (800 k-points) on 16 vCPUs (AMD EPYC), summing to 20 min.", "r²SCAN+rVV10 relaxation in a fixed cell, 6 runs (12 atoms, 80 k-points, spin-polarised, cell with vacuum): from 44 s (6 steps) to 59 s (7 steps) on 16 vCPUs (AMD EPYC), summing to 5.1 min.", "r²SCAN+rVV10 single point with band energies (12 atoms, 85 k-points, bands at 102 k-points, spin-polarised, cell with vacuum): 96 s on 16 vCPUs (AMD EPYC).", "Together these used 7.2 vCPU-hours."]}}